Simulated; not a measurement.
{"formula": "Ca2NiF6", "space_group": "P4_2/mnm", "property": "lattice thermal conductivity", "of": {"temperature_K": 300}, "method": {"name": "harmonic phonons by finite displacements in r²SCAN+U", "program": "Our DFT code for the forces and phonopy 4.13 for the interpolation, with our own scripts for the force constants and sums", "known_error": "In our tests of r²SCAN, 11 of 136 crystals with a measured structure had an imaginary mode, and in 7 crystals whose lowest mode was at 20i to 73i cm⁻¹, VASP's lay within 9 cm⁻¹ of it."}, "notes": ["The remaining notes are on the crystal's structure and ground state.", "In our tests on five chlorides and bromides, the gap in r²SCAN with a U was up to 1.5 eV too narrow. We have tested no fluoride, whose gap may be several eV too narrow.", "r²SCAN+U can choose the wrong magnetic order, or give one to a crystal that really has none."], "caution": "The crystal's structure or ground state is in some doubt; see the notes after the results.", "values": {"conductivity_W_per_m_K": null}, "structure": {"cell": {"a": 5.008, "c": 10.138}, "sites": [["Ca", "4e", 0, 0, 0.334], ["Ni", "2a", 0, 0, 0], ["F", "4f", 0.2859, 0.2859, 0], ["F", "8j", 0.3141, 0.3141, 0.3476]], "relaxed_in": "r²SCAN+U (U = 2.4 eV on Ni)", "starting_structure": "a calculated one from the Alexandria database"}, "ground_state": {"method": "r²SCAN+U", "program": "our DFT code", "energy_above_hull_meV_per_atom": 71, "magnetic_order": "ferromagnetic", "kind_of_order_is_decided_in_this_method": false}, "notes_on_the_results": {"notes": ["No conductivity was calculated, since the Boltzmann equation needs every phonon to be real.", "There are imaginary modes at 1 of the 6 wavevectors that were calculated. The lowest calculated mode is 16i cm⁻¹ at M. It has 53% of its kinetic energy on F and 47% on Ca. So the crystal would probably distort at 0 K, unless zero-point motion prevents it. Heat can make such a structure stable, which harmonic phonons can't show.", "The remaining notes are on the crystal's structure and ground state.", "The magnetic order is undecided, since the lowest states are too close to rank with confidence.", "The gap depends on the order: in r²SCAN+U and on the same k-points, another state, with opposed spins and no net moment, has a gap that is 0.07 eV wider."]}, "run_times": {"this_property": ["Our DFT code, r²SCAN+U single point (18 atoms, 64 k-points, spin-polarised): 22 s on 4 vCPUs (AMD EPYC).", "Our DFT code, r²SCAN+U single point, 41 runs (spin-polarised): from 13 s (18 atoms, 64 k-points) to 44 s (36 atoms, 32 k-points) on 16 vCPUs (AMD EPYC), summing to 22 min.", "Our DFT code, PBEsol+U single point, 2 runs (18 atoms, spin-polarised): 13 s (75 k-points) and 19 s (144 k-points) on 4 vCPUs (AMD EPYC).", "Our DFT code, PBEsol+U relaxation (18 atoms, 75 k-points, spin-polarised, 5 steps): 10 s on 16 vCPUs (AMD EPYC).", "Our DFT code, PBEsol+U single point with band energies (18 atoms, 144 k-points, bands at 43 k-points, spin-polarised): 18 s on 16 vCPUs (AMD EPYC).", "Our DFT code, PBEsol+U single point with band energies (18 atoms, 144 k-points, bands at 18 k-points, spin-polarised): 26 s on 4 vCPUs (AMD EPYC).", "Our DFT code, PBEsol+U DFPT permittivity and Born charges with their ground state (18 atoms, 75 k-points, further k-points of its own for the field's response, spin-polarised): 33 s on 16 vCPUs (AMD EPYC).", "phonopy, phonon spectrum and thermal properties from given force constants (18 atoms): 4 s on 4 vCPUs (Intel Xeon).", "phonopy, phonon density of states from given force constants (18 atoms): 3 s on 4 vCPUs (Intel Xeon).", "Together these used 6.3 vCPU-hours."]}}